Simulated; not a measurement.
{"formula": "YbNb2O6", "space_group": "C2/m", "property": "magnetic ground state among collinear orders", "method": {"name": "r²SCAN", "program": "dft", "known_error": "On compounds of Ce, Yb and the actinides in our tests, it told rightly whether a magnet has a net moment or is an antiferromagnet in 29 of 41, and gave moments to 30 of 43 that have no magnetic order. Its competing phases and elements may have used any of our builds. Put on one zero, their energies agreed within 0.13 meV per atom in nine of ten, but about one magnetic run in fifty ended in another state."}, "notes": ["The moments are spins alone, and a site's is that within a sphere whose radius is about 0.4 of its atom's shortest bond.", "The values with spin–orbit coupling rest on a further run, with no atom moved and the spins started along c. All the others leave it out.", "The polarisation is averaged over about 0.1 eV, and is negative since it favours the spin of the negative moments.", "r²SCAN binds trivalent Yb too weakly, by about 0.6 eV for each Yb atom beyond its usual error, and divalent YbCl₂ by 0.4, in our tests against measurement.", "r²SCAN can give a metal moments that are too large, or that the real one lacks, and can choose the wrong order."], "caution": "Some of these results are doubtful; see the notes after them.", "values": {"magnetic_order": "ferrimagnetic", "kind_of_order_is_decided_in_this_method": false, "net_moment_μB_per_formula_unit": 0.02, "magnetisation_T": 0.002, "site_moments_μB": {"Yb": 0.23, "Nb": -0.05}, "spin_polarisation_at_fermi_level_percent": -87, "with_spin_orbit": {"sizes_of_spin_moments_μB": {"Yb": 0.19}, "net_spin_moment_μB_per_formula_unit": 0.07}, "without_it_on_the_same_k_points": {"sizes_of_spin_moments_μB": {"Yb": 0.23}, "net_spin_moment_μB_per_formula_unit": 0.02}, "list_of_orders": [{"order": "parallel spins on Yb", "energy_meV_per_magnetic_atom": 0}, {"order": "spins opposed in none of the Yb–Yb pairs at 3.81 Å, all at 5.37 Å, all at 6.93 Å and none at 7.17 Å", "energy_meV_per_magnetic_atom": 0.5}, {"order": "spins opposed in none of the Yb–Yb pairs at 3.81 Å, none at 5.37 Å, all at 6.93 Å and all at 7.17 Å", "energy_meV_per_magnetic_atom": 0.6}, {"order": "spins opposed in all of the Yb–Yb pairs at 3.81 Å, half at 5.37 Å, half at 6.93 Å and all at 7.17 Å", "energy_meV_per_magnetic_atom": 3.8}]}, "structure": {"cell": {"a": 10.037, "b": 3.813, "c": 7.169, "beta": 116.6}, "sites": [["Yb", "2a", 0, 0, 0], ["Nb", "4i", 0.1799, 0, 0.6295], ["O", "4i", 0.019, 0, 0.6913], ["O", "4i", 0.2968, 0, 0.4295], ["O", "4i", 0.3429, 0, 0.887]], "relaxed_in": "r²SCAN", "starting_structure": "a calculated one from the Open Quantum Materials Database"}, "ground_state": {"method": "r²SCAN", "program": "dft", "energy_above_hull_meV_per_atom": 37}, "notes_on_the_results": {"notes": ["By their coarse meshes of k-points, the list's energies can be several meV off.", "The crystal lies 37 meV per atom above another structure of this formula, one built by analogy with a form of SrNb₂O₆, in space group Pnma.", "The magnetic order is undecided, since the lowest states are too close to rank with confidence. The values are for one of them. The sites' moments are largely cancelled by an opposed spin that is spread over the other atoms and between them.", "This is the lowest state found from nine collinear starts. The list's distances and energies, per Yb, are from rougher runs with fewer k-points, on the structure relaxed from parallel spins. With the full k-points, and relaxed only where that promised a gain, the best other state whose large spins aren't parallel lies 0.5 meV per Yb higher. The list leaves out further states, from +4.4 up.", "It isn't a half-metal: the spin of the positive moments has a gap of 0.32 eV, but the Fermi level lies 0.09 eV above it. r²SCAN puts ytterbium's filled 4f states too high, which often closes a gap, and then makes its magnetic order and spin polarisation unreliable. In that functional the crystal's electrons nearly fill whole bands, so the real one may well be a semiconductor.", "Spin–orbit coupling takes the ground state's density of states at the Fermi level from 0.46 to 0.78 per eV per atom. So large a change may come from a sharp peak, and is then unreliable.", "Its moment on Yb probably comes from its 4f states lying too high, since divalent Yb has none."]}}